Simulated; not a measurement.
{"formula": "CsRbMgPb", "space_group": "Ama2", "property": "Bader charges", "method": {"name": "r²SCAN, with Bader's analysis of the density", "program": "our DFT code", "known_error": "In our tests on over 100 crystals, our DFT code's and VASP's mean charges of an element differed by 0.01 e in the median, and by about 0.3 e at most, in perchlorates, where our DFT code's match a calculation with all the electrons."}, "notes": ["A Bader charge is not an oxidation state: in a salt it's usually smaller, and in an alloy it also counts how the atoms share the space.", "Our own script averages the atoms' charges, and gives any maximum of the density on a bond between two like atoms of a non-metal or metalloid to those atoms.", "The values leave out spin–orbit coupling.", "The remaining notes are on the crystal's structure and ground state.", "The ground state's two gaps alone don't show whether spin–orbit coupling has inverted the bands.", "Without spin–orbit coupling, the gap in r²SCAN of a compound of Pb, Bi or Po can be far wider than the real one, as it is in PbTe and Bi₂Te₃.", "With spin–orbit coupling a gap in r²SCAN is usually too narrow, unless the bands are inverted, so it needn't be nearer the real one than the gap without."], "structure": {"cell": {"a": 6.882, "b": 9.116, "c": 11.94}, "sites": [["Cs", "4b", 0.25, 0.1367, 0], ["Rb", "4b", 0.25, 0.1376, 0.3381], ["Mg", "4a", 0, 0, 0.6707], ["Pb", "4b", 0.25, 0.2471, 0.6649]], "relaxed_in": "r²SCAN", "starting_structure": "a calculated one from the Open Quantum Materials Database"}, "values": {"mean_charges_e": {"Cs": 0.64, "Rb": 0.7, "Mg": 0.97, "Pb": -2.31}, "mean_basin_volumes_Å3": {"Cs": 46.0, "Rb": 36.9, "Mg": 23.2, "Pb": 81.1}}, "ground_state": {"method": "r²SCAN", "program": "our DFT code", "energy_above_hull_meV_per_atom": 4, "magnetic_order": "none"}, "run_times": {"this_property": ["Our DFT code, r²SCAN single point with Bader charges (8 atoms, 96 k-points): 22 s on 4 vCPUs (Intel Xeon)."]}}